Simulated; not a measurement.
{"formula": "Y2TiSi2", "space_group": "P4/mbm", "property": "altermagnetism and spin splitting", "method": {"name": "r²SCAN", "program": "dft", "known_error": "Its classing of a given order agreed with a second analysis for all 137 antiferromagnets in our tests, so it is as sure as the calculated order and structure."}, "notes": ["In the calculated order, spins are opposed in all of the Ti–Ti pairs at 4.23 Å and in none at 5.02 Å. The real crystal's pattern can be another.", "The remaining notes are on the crystal's structure and ground state.", "r²SCAN can give a metal moments that are too large, or that the real one lacks, and can choose the wrong order."], "structure": {"cell": {"a": 7.094, "c": 4.227}, "sites": [["Y", "4g", 0.1791, 0.6791, 0], ["Ti", "2b", 0, 0, 0.5], ["Si", "4h", 0.3791, 0.8791, 0.5]], "relaxed_in": "r²SCAN", "starting_structure": "a calculated one from the Alexandria database"}, "values": {"is_altermagnet": false, "largest_spin_moment_within_a_sphere_μB": 1.42, "best_other_order_less_best_altermagnet_meV_per_magnetic_atom": -144}, "ground_state": {"method": "r²SCAN", "program": "dft", "energy_above_hull_meV_per_atom": 51, "magnetic_order": "antiferromagnetic"}, "notes_on_the_results": {"notes": ["It isn't an altermagnet, since a translation takes one spin's atoms to the other's, which makes the two spins' bands the same at every k-point. Of the orders that were searched, the best altermagnet lies 144 meV per Ti higher. That compares the best order of each sort on the structure and k-points of the search's rougher runs, and so leaves out what each gains by relaxing."]}}